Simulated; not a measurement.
{"formula": "Cr3V(PO4)6", "space_group": "P1", "property": "piezoelectric response", "method": {"name": "PBEsol+U (U = 2.8 eV on Cr and 2.4 eV on V), from the Berry phases and stresses of strained cells, the Born charges and the vibrations at Γ, at 0 K, in its magnetic order", "program": "dft", "known_error": "In our tests of r²SCAN on three crystals like wurtzite, d₃₃ was 2 to 20% from the measured one, and a soft crystal's coefficients, or those whose electrons' and atoms' parts largely cancel, can be much further off; none of those tests was on a magnet or was in PBEsol+U."}, "notes": ["The coefficients are the independent ones of one domain, in Voigt's notation, with x along a and y in the plane of a and b. e is for a held strain, and d for a free crystal. Both change sign in the inverted crystal.", "The remaining notes are on the crystal's structure and ground state.", "r²SCAN+U can choose the wrong magnetic order, or give one to a crystal that really has none.", "With a U, an order of the d orbitals can distort a crystal far more than it really does."], "caution": "Some of these results are doubtful; see the notes after them.", "values": {"largest_longitudinal_e_C_per_m2": null, "largest_longitudinal_d_pC_per_N": null, "largest_shear_d_pC_per_N": null, "size_of_hydrostatic_d_pC_per_N": null, "largest_longitudinal_g_mV_m_per_N": null, "largest_thickness_coupling_k2_percent": null, "largest_shear_thickness_coupling_k2_percent": null, "largest_clamped_film_e31f_C_per_m2": null, "largest_harvesting_figure_GPa": null, "e_C_per_m2": null, "d_pC_per_N": null}, "structure": {"cell": {"a": 8.207, "b": 8.228, "c": 8.561, "alpha": 61.3, "beta": 89.78, "gamma": 60.1}, "sites": [["Cr", "1a", 0, 0, 0], ["Cr", "1a", 0.2204, 0.5629, 0.6509], ["Cr", "1a", 0.717, 0.5733, 0.1379], ["V", "1a", 0.4931, 0.0106, 0.4843], ["P", "1a", 0.1074, 0.5078, 0.3139], ["P", "1a", 0.328, 0.7803, 0.8225], ["P", "1a", 0.3857, 0.7873, 0.3171], ["P", "1a", 0.6048, 0.0683, 0.8219], ["P", "1a", 0.8279, 0.0641, 0.3177], ["P", "1a", 0.8888, 0.5069, 0.8222], ["O", "1a", 0.09, 0.4586, 0.7913], ["O", "1a", 0.1205, 0.6832, 0.1479], ["O", "1a", 0.1675, 0.483, 0.4955], ["O", "1a", 0.1765, 0.9514, 0.8623], ["O", "1a", 0.1881, 0.9675, 0.1628], ["O", "1a", 0.2576, 0.6475, 0.8074], ["O", "1a", 0.2588, 0.2816, 0.3364], ["O", "1a", 0.3527, 0.9137, 0.6347], ["O", "1a", 0.3547, 0.6605, 0.5054], ["O", "1a", 0.4541, 0.287, 0.8086], ["O", "1a", 0.4604, 0.9155, 0.3409], ["O", "1a", 0.5279, 0.6113, 0.9755], ["O", "1a", 0.5399, 0.6128, 0.2867], ["O", "1a", 0.5439, 0.0897, 0.6403], ["O", "1a", 0.5941, 0.8868, 0.9871], ["O", "1a", 0.6234, 0.1157, 0.34], ["O", "1a", 0.7262, 0.7222, 0.6412], ["O", "1a", 0.8069, 0.0298, 0.8454], ["O", "1a", 0.8366, 0.2613, 0.2746], ["O", "1a", 0.8431, 0.024, 0.1593], ["O", "1a", 0.875, 0.3159, 0.8546], ["O", "1a", 0.8851, 0.5372, 0.9836], ["O", "1a", 0.9021, 0.5493, 0.2887], ["O", "1a", 0.9845, 0.8568, 0.5025]], "relaxed_in": "r²SCAN+U (U = 1 eV on Cr and 1 eV on V)", "starting_structure": "a calculated one from the Materials Project"}, "ground_state": {"method": "r²SCAN+U", "program": "dft", "energy_above_hull_meV_per_atom": 61, "magnetic_order": "ferromagnetic"}, "notes_on_the_results": {"notes": ["Those differ slightly, which adds to the error of any difference between the runs, and can by itself fail a check.", "In r²SCAN+U the gap is under 0.3 eV, so the crystal was relaxed again in PBEsol+U, with a U of 2.8 eV on Cr and 2.4 eV on V. These results are for that crystal, and the structure that is given is the one from which it began. The new cell is 0.8% larger, and its gap on the k-mesh is 0.11 eV. Part of any difference from a crystal whose values are in another functional is then the functional's.", "The numbers that follow are only as calculated, and are too unsure to count as results. In PBEsol+U the gap is only 0.09 eV, under our limit of 0.1 eV, below which the response to a field may not be converged.", "Piezoelectric stress coefficients, with x along a and y in the plane of a and b: e₁₁ = 0.52, e₁₂ = 0.46, e₁₃ = 0.32, e₁₄ = −0.13, e₁₅ = −0.33, e₁₆ = −0.21, e₂₁ = 0.05, e₂₂ = −0.33, e₂₃ = −0.01, e₂₄ = −0.19, e₂₅ = −0.01, e₂₆ = −0.58, e₃₁ = −0.42, e₃₂ = −0.14, e₃₃ = −0.07, e₃₄ = 0.00, e₃₅ = 0.03 and e₃₆ = 0.66 C/m².", "Elastic constants, with the atoms free and no field: C₁₁ = 121, C₁₂ = 7.0, C₁₃ = 34.6, C₂₂ = 116, C₂₃ = 38.3, C₃₃ = 86.6, C₄₄ = 42.2, C₅₅ = 37.9 and C₆₆ = 55.0 GPa, among others.", "The longitudinal e is largest in size along (x, y, z) = (−0.84, 0.22, 0.49), at −0.92 C/m². Of that, −0.02 comes from the electrons with the atoms held, and −0.90 from the atoms' shifts, to which the vibration at 168 cm⁻¹ (61% O, 14% Cr, 14% V and 11% P, by kinetic energy) gives −0.48.", "A plate's most nearly longitudinal thickness vibration has a coupling k² of up to 2.2%, with the plate's normal along (x, y, z) = (−0.80, 0.23, 0.55). Along it, the static permittivity with the cell held is 42.4, and the stiffness against stretching is 102 GPa. A shear thickness vibration's k² is up to 2.3%, with the normal along (x, y, z) = (0.07, −0.88, 0.47). Its motion is along (x, y, z) = (1.00, 0.06, 0.07), with an e of 0.73 C/m² in size and a stiffness at zero field of 48.4 GPa. The static permittivity along that normal is 52.5.", "In a film that its substrate holds in the plane, the transverse coefficient e₃₁,f, which is the charge on its faces for a stretch in the plane, is up to 1.08 C/m² in size, with the film's normal along (x, y, z) = (−0.32, −0.32, 0.89). With that normal, e₃₁,f is −1.08 C/m² for a stretch along (x, y, z) = (0.76, −0.64, 0.04), against +0.53 for one across that. Of the −1.08, +0.03 comes from the electrons with the atoms held, and −1.11 from the atoms' shifts. The harvesting figure e₃₁,f²/ε is up to 2.9 GPa, with the normal along (x, y, z) = (−0.19, −0.19, 0.96), where e₃₁,f is 1.06 C/m² in size and the film's relative permittivity is 44.3.", "In size, the largest longitudinal d is 9.1 pC/N, along (x, y, z) = (−0.88, 0.18, 0.44). The largest voltage coefficient g of a plate with electrodes on its faces, which is d over the free crystal's permittivity, both along its normal, is 23.4 mV m/N, along (x, y, z) = (−0.86, 0.25, 0.44). The largest shear coefficient of any cut is 18.6 pC/N in size, with the field along (x, y, z) = (−0.41, −0.49, 0.77), and the shear in the plane normal to the field. The hydrostatic coefficient, which is the polarisation that an equal pressure on all sides gives, is 10.2 pC/N in size.", "The remaining notes are on the crystal's structure and ground state.", "The crystal's relaxation began in space group R3 with 34 atoms in the primitive cell, and didn't keep that symmetry.", "In our tests on oxides of tetravalent or pentavalent Cr, so narrow a gap in r²SCAN with a U was typically a quarter of HSE06's. So it may be several times too narrow, though the only one that we could set against measurement was too wide."]}, "run_times": {"this_property": ["PBEsol+U single point, 9 runs (34 atoms, spin-polarised): from 15 s (3×3×3 k-mesh) to 8.4 min (192 k-points) on 16 vCPUs, summing to 12 min.", "PBEsol+U search for the lowest filling of the orbitals (34 atoms, 8 k-points, spin-polarised, light settings): 5.3 min on 4 vCPUs (Intel Xeon).", "PBEsol+U relaxation, 3 runs (34 atoms, spin-polarised): from 2.2 min (5×5×5 k-mesh, 5 steps) to 3.9 min (6×6×6 k-mesh, 2 steps) on 16 vCPUs, summing to 9.0 min.", "PBEsol+U single point with band energies, 2 runs (34 atoms, 6×6×6 k-mesh, spin-polarised): 4.0 min (bands at 38 k-points) and 7.1 min (bands at 230 k-points) on 16 vCPUs (Intel Xeon).", "PBEsol+U DFPT Γ-point phonons, permittivity and Born charges with their ground state (34 atoms, 5×5×5 k-mesh, 210-point k-mesh for the density and further k-points of its own for the field's response, spin-polarised): 33 min on 32 vCPUs (AMD EPYC).", "PBEsol+U single point with Berry-phase polarisation, 10 runs (34 atoms, 6×6×6 k-mesh, spin-polarised): 98 s to 4.7 min each on 16 vCPUs, summing to 32 min.", "PBEsol+U single point with Berry-phase polarisation, 3 runs (34 atoms, 6×6×6 k-mesh, spin-polarised): 9.6 to 17 min each on 16 vCPUs, summing to 40 min.", "Together these used 46 vCPU-hours."]}}